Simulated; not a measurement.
{"fragment": "AlCpI", "formula": "AlC5H5I", "abbreviations": {"Cp": "cyclopentadienyl, C5H5"}, "face": "η₂-CuAl(001)", "about": "Part of a network of reactions for the thermal atomic layer deposition of CuAl on itself. The slab was cut from the crystal at rev-vdW-DF2's lattice (a = 12.064, b = 4.085, c = 6.914 Å), and is 11.3 Å thick, with its lowest 70% of atoms held and Al and Cu outermost. That cell is monoclinic, with β = 124.9°. In rev-vdW-DF2 it had the lowest surface energy of 43 endings of 6 low-index faces that aren't polar, each in its smallest cell, at chemical potentials midway between those of the film's equilibria with its two neighbouring solids. In rev-vdW-DF2's tests of this slab with Cl, CO and an adatom, a finer k-mesh than the energies' moved an energy of adsorption by up to 0.02 eV (1.6%), a wider cell (where the site was the same) by 0.01 eV (1.1%), and more held layers by 0.05 eV (3.6%), where the percentages are of those energies' mean size. The film is taken to be this form of the crystal, though it may grow in another, or be amorphous.", "method": "Plane-wave PAW DFT. rev-vdW-DF2 made the structures and vibrations, from starts that learned potentials proposed, and r²SCAN+rVV10, optB88-vdW and RPBE are single points on those structures. optB88-vdW is close kin to rev-vdW-DF2, so their agreement shows little, and RPBE has no dispersion, so it binds large fragments too weakly. A star marks what is adsorbed. Each fragment is alone in its cell on a clean face, where a film that grows is crowded and rough. Energies are electronic, with no zero-point energy unless they say so. The slab is Al60Cu55, with its lowest 80 atoms held, in a cell of 1.23 nm² by 30 Å, with a dipole correction. Its k-mesh is 2×2 shifted for structures and 3×3 shifted for energies, which are extrapolated from a Gaussian smearing of 0.2 eV. Each energy had a search for lower electronic states. rev-vdW-DF2's also tested for a magnet, and the other methods have spin only where it found one. Free molecules and solids were relaxed in rev-vdW-DF2 too, in cells and meshes of their own, and each method has one cutoff for them and the slab. Atoms count as bonded within 1.22 times the sum of their covalent radii plus 0.1 Å, and hollows of different stacking aren't told apart. Wavenumbers are with the slab held still, so by the reduced mass the stretch of a bond to one of its atoms is too low, by up to about half where that atom is much the lighter.", "search": "The learned potential PET-MAD relaxed 112 starts, which were made by docking it at random sites. It then tried 96 changes to the lowest. Another learned potential relaxed 144 more starts. DFT relaxed 5 of the proposed structures.", "known_errors": ["Against 9 binding energies of H, O and small molecules on Ru, Rh and Ir, derived from measurements, the mean absolute error was 0.33 eV (29% of the mean size) in rev-vdW-DF2, 0.49 (43%) in r²SCAN+rVV10, 0.33 (29%) in optB88-vdW and 0.29 (25%) in RPBE. In rev-vdW-DF2, all of them were too strong. RPBE's error is mostly that of NH₃ and two alkanes, which it binds too weakly or not at all. In rev-vdW-DF2, 7 differences between them of over 0.2 eV (0.61 on average) were 25% off, and 100% had the right sign. So rev-vdW-DF2 missed our pass mark (0.2 eV and 25%, with differences under 50% off and 85% right in sign). Trends between faces are barely tested. No measured case had a halogen, a precursor or a large ligand, or was on Mo or a compound.", "In all 26 whole reactions that were checked against tabulated enthalpies (of metal halides, carbonyls and RuO₄), all four methods put the way from the gaseous precursor to the film too far uphill, by a mean 1.6 to 1.9 eV a molecule (47% to 57% of the mean size). Their spread doesn't show this error, and how it's shared among the steps is unknown.", "A random 75 early fragments were searched again, about three times as hard and from another seed. In rev-vdW-DF2 that found a state over 0.1 eV lower (3% of a mean formation energy) in 6 of them, by at most 0.8 eV. The larger ones among them had had about 50 to 65 starts on PET-MAD, where later ones have 112."], "first_starts_that_became_something_else_on_PET-MAD": {"Al(Cp)* + I*": 68}, "formation_energy_eV": {"reaction": "Al(solid) + 5 CH4(g) + HI(g) → AlCpI* + 8 H2(g)", "rev-vdW-DF2": 3.49, "r²SCAN+rVV10": 4.13, "optB88-vdW": 3.26, "RPBE": 4.99, "range": "1.73 eV, 44% of their mean size (0.87 eV without RPBE)", "signs": "agree"}, "in_rev-vdW-DF2": {"bonded": "Al to 1 Cu; I to 1 Al", "bonds_to_the_slab_Å": {"Al1–Cu(s)": [2.32], "I12–Al(s)": [2.69]}, "own_bonds_Å": {"Al1–C2": 2.32, "Al1–C4": 2.38, "C2–C4": 1.42, "Al1–C6": 2.3, "C4–C6": 1.42, "Al1–C8": 2.2, "C6–C8": 1.43, "Al1–C10": 2.21, "C2–C10": 1.43, "C8–C10": 1.43, "Al1–I12": 3.21}, "bader_charge_e": -0.03, "bader_charges_e": {"Al1": 1.48, "C2": -0.2, "C4": -0.17, "C6": -0.2, "C8": -0.26, "C10": -0.25, "I12": -0.73}, "work_function_eV": {"clean": 4.09, "with_it": 3.79}, "d_band_centre_of_the_bonded_atoms_when_clean_eV": -3.45, "largest_move_of_a_slab_atom_Å": 0.23, "poses_and_their_eV_above_it_on_the_structures_mesh": [["Al to 1 Cu; I to 1 Al", 0.0], ["Al to 1 Al; I to 1 Al", 0.07], ["Al to 1 Al; I to 1 Al", 0.09], ["Al to 2 Al and 1 Cu; I to 1 Al", 0.15]], "structure_Å": "Al1 0.00 0.00 2.30; C2 -1.20 -1.56 3.52; H3 -2.18 -1.92 3.19; C4 0.05 -2.18 3.25; H5 0.19 -3.09 2.67; C6 1.07 -1.37 3.81; H7 2.14 -1.56 3.75; C8 0.45 -0.25 4.44; H9 0.96 0.56 4.96; C10 -0.96 -0.37 4.26; H11 -1.71 0.33 4.61; I12 -0.29 3.17 2.74; Cu(s) 0.16 0.17 0.00; Al(s) -0.84 2.53 0.19"}, "run_times": ["a search for a fragment's poses with the learned potential PET-MAD (127 atoms): 1,186 s on 16 vCPUs (AMD EPYC).", "relaxations with a learned potential, and not DFT (127 atoms): 23 s on one shared H100.", "rev-vdW-DF2 relaxation of a slab, 6 runs (115 to 127 atoms): 109 to 604 s each on 16 vCPUs (AMD EPYC, Intel Xeon).", "rev-vdW-DF2 single point on a slab, with a search for lower electronic states, 4 runs (115 to 127 atoms): 36 to 556 s each on 16 vCPUs (AMD EPYC).", "r²SCAN+rVV10 single point on a slab, with a search for lower electronic states, 2 runs (115 to 127 atoms): 228 to 632 s each on 16 vCPUs (AMD EPYC, Intel Xeon).", "optB88-vdW single point on a slab, with a search for lower electronic states, 2 runs (115 to 127 atoms): 103 to 135 s each on 16 vCPUs (AMD EPYC, Intel Xeon).", "RPBE single point on a slab, with a search for lower electronic states, 2 runs (115 to 127 atoms): 57 to 85 s each on 16 vCPUs (AMD EPYC).", "rev-vdW-DF2 force constants of an adsorbate by finite differences in the DFT code, 2 runs (127 atoms): 878 to 1,621 s each on 16 vCPUs (AMD EPYC, Intel Xeon)."]}